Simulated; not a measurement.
{"formula": "Y2FeAu", "space_group": "P4/mmm", "property": "magnetic moments under pressure", "method": {"name": "r²SCAN, from cells of slightly less and more volume with the shape and atoms relaxed, at 0 K", "program": "dft", "known_error": "In our tests of r²SCAN on three strongly magnetic metals, the net moment's fall with pressure was within 12% of the measured one in two of them, but three times too small in YFe₂, and in 29 crystals whose d ln m/d ln V was 1 or more, another meta-GGA found no magnetic order in half, and typically differed by a factor of two in the rest."}, "notes": ["The values leave out spin–orbit coupling.", "The remaining notes are on the crystal's structure and ground state.", "r²SCAN puts the magnetic metals Cr, Fe and Co too low in energy beside many of their compounds, so one that has been made can seem unstable, most of all where that element is among its competing phases.", "r²SCAN can give a metal moments that are too large, or that the real one lacks, and can choose the wrong order."], "caution": "Some of these results are doubtful; see the notes after them.", "structure": {"cell": {"a": 3.491, "c": 7.244}, "sites": [["Y", "2g", 0, 0, 0.2438], ["Fe", "1c", 0.5, 0.5, 0], ["Au", "1d", 0.5, 0.5, 0.5]], "relaxed_in": "r²SCAN", "starting_structure": "a guess, made by putting other elements into a known structure and scaling its cell"}, "values": {"log_moment_slope_with_log_volume": 0.74, "hydrostatic_bulk_modulus_GPa": 75.9}, "ground_state": {"method": "r²SCAN", "program": "dft", "energy_above_hull_meV_per_atom": 195, "magnetic_order": "antiferromagnetic"}, "notes_on_the_results": {"notes": ["With 2% less and more volume (steps of 0.02 in ln V), and the shape and atoms relaxed, in the same magnetic order, the pressure changes by +1.58 and −1.46 GPa, which is a bulk modulus of 75.9 GPa. Each 1% of volume changes a by 0.35% and c by 0.29%.", "The integral of the spin density's size, which is 0.93 μB per atom, changes by −1.48% when squeezed and by +1.46% when stretched, so d ln m/d ln V is 0.74.", "Its elastic constants didn't settle whether the structure is mechanically stable, and these results are for it with its symmetry kept."]}, "run_times": {"this_property": ["r²SCAN relaxation in a fixed cell, 5 runs (8 atoms, 484 k-points, spin-polarised): from 10 s (1 step) to 23 s (3 steps) on 16 vCPUs (AMD EPYC), summing to 71 s."]}}